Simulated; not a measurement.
{"formula": "Sc4PdTe", "space_group": "Pnma", "property": "electric field gradients and quadrupole couplings", "method": {"name": "r²SCAN", "program": "our DFT code", "known_error": "In our tests on 74 crystals, none a known magnet or with a U, 83 quadrupole couplings lay typically 10% from the measured ones, but small ones can be far off, and in four salts with nearly degenerate d orbitals Fe's Mössbauer splittings were mostly 1.6 to 3 times too large."}, "notes": ["The gradients are for atoms at rest. Vzz is the tensor's principal value of largest size. A coupling is the size of eQVzz/h, for the isotope's tabulated quadrupole moment Q (Stone, IAEA, INDC(NDS)-0833, 2021). A site's number counts its element's sites in the structure's order.", "Spin–orbit coupling is left out, which can move the gradients at and beside Te. In our tests it moved some heavy elements' by next to nothing, and Bi's in Bi₂Se₃ by over half.", "The gradient at Pd is what is left of large parts that cancel. In our repeats of gradients over 0.3 × 10²¹ V/m² that passed our other checks, our DFT code's and VASP's sizes differed by over a quarter at 3 of 36 sites of Pd and 12 of 55 of Pt.", "The gradients are those of the magnetic state, whose order, uneven filling of the orbitals or slight distortion can give a site a gradient or an asymmetry that the structure's symmetry forbids. Where it makes a site's atoms differ, the largest is given. An NQR line leaves out the hyperfine field of that order, which would split it.", "The remaining notes are on the crystal's structure and ground state.", "r²SCAN can give a metal moments that are too large, or that the real one lacks, and can choose the wrong order."], "caution": "Some of these results are doubtful; see the notes after them.", "values": {"sites": {"Sc1": {"Vzz_1e21_V_per_m2": 2.26, "asymmetry": 0.05, "Vzz_axis": "towards a neighbouring Te", "isotope": "45Sc", "quadrupole_coupling_size_MHz": 12.0, "highest_NQR_line_MHz": 2.58}, "Sc2": {"Vzz_1e21_V_per_m2": -2.7, "asymmetry": 0.49, "Vzz_axis": "along b", "isotope": "45Sc", "quadrupole_coupling_size_MHz": 14.4, "highest_NQR_line_MHz": 3.0}, "Sc3": {"Vzz_1e21_V_per_m2": -2.74, "asymmetry": 0.66, "Vzz_axis": "at 54° to its shortest bond (to Pd)", "isotope": "45Sc", "quadrupole_coupling_size_MHz": 14.6, "highest_NQR_line_MHz": 2.98}, "Sc4": {"Vzz_1e21_V_per_m2": -2.27, "asymmetry": 0.61, "Vzz_axis": "towards a neighbouring Pd", "isotope": "45Sc", "quadrupole_coupling_size_MHz": 12.1, "highest_NQR_line_MHz": 2.49}, "Pd": {"Vzz_1e21_V_per_m2": -10.2, "asymmetry": 0.88, "isotope": "105Pd", "quadrupole_coupling_size_MHz": 163, "highest_NQR_line_MHz": 44.0}, "Te": {"Vzz_1e21_V_per_m2": -8.46, "asymmetry": 0.46}}}, "structure": {"cell": {"a": 7.706, "b": 3.782, "c": 18.032}, "sites": [["Sc", "4c", -0.0112, 0.25, 0.0688], ["Sc", "4c", 0.3461, 0.25, 0.151], ["Sc", "4c", 0.3716, 0.25, 0.9448], ["Sc", "4c", 0.4705, 0.25, 0.7129], ["Pd", "4c", 0.2571, 0.25, 0.5535], ["Te", "4c", 0.2263, 0.25, 0.3114]], "relaxed_in": "r²SCAN", "starting_structure": "a calculated one from the Alexandria database"}, "ground_state": {"method": "r²SCAN", "program": "our DFT code", "energy_above_hull_meV_per_atom": 18, "magnetic_order": "antiferromagnetic", "kind_of_order_is_decided_in_this_method": false}, "notes_on_the_results": {"notes": ["At Pd and Te, a coarser mesh of k-points may change the gradient by up to a quarter, or by 0.04 × 10²¹ V/m² where it is small.", "Where the asymmetry is near 1, Vzz's sign and axis say little.", "The remaining notes are on the crystal's structure and ground state.", "The magnetic order is undecided, since the lowest states are too close to rank with confidence."]}, "run_times": {"this_property": ["Our DFT code, r²SCAN single point with electric field gradients, 2 runs (24 atoms, spin-polarised): 1.8 min (180 k-points) and 4.0 min (378 k-points) on 16 vCPUs (AMD EPYC)."]}}